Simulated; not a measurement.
{"formula": "AgZnVO4", "space_group": "I-4", "property": "Seebeck coefficient against doping and temperature", "of": {"carriers": "electrons"}, "method": {"name": "Boltzmann equation at a constant relaxation time, on HSE06's bands with spin–orbit coupling, as our own script fitted them to its levels and r²SCAN's", "program": "The DFT code and BoltzTraP2 26.3.1", "known_error": "In our only tests with gaps over 1 eV in r²SCAN, on three oxides and TiCoSb, whose gaps reach 2.2 eV, it fell short of all 14 measured coefficients, typically by a third."}, "notes": ["BoltzTraP2 interpolated the bands from 238 k-points that symmetry leaves distinct, and misses further points near the edges by about 2 meV.", "Each mass is that of one parabolic band with as many electrons and the same conductivity or Seebeck coefficient.", "The values without an axis are for grains of all orientations side by side.", "While one sign of carrier conducts, the coefficient depends on how the relaxation time changes with energy, and not on its length. The second set of values has scattering in proportion to the density of states, which in doped crystals missed measurements by more, nearly always falling short, and sometimes had the wrong sign.", "Doping only moves the Fermi level in the static crystal's bands, which is crude at 10²¹ per cm³. Phonon drag and polarons are left out, and whether the crystal can be so doped or so heated isn't calculated.", "The remaining notes are on the crystal's structure and ground state.", "r²SCAN puts Cu's and Ag's filled d levels too high, so such a compound's gap is typically 0.8 to 1.5 eV too narrow, and can close."], "values": {"net_doping_per_cm3": [1e+18, 1e+19, 1e+20, 1e+21], "seebeck_coefficient_microvolt_per_K": {"300 K": [-551, -354, -171, -61], "600 K": [-654, -456, -264, -113], "900 K": [-717, -519, -324, -150]}, "seebeck_coefficient_with_scattering_by_density_of_states_microvolt_per_K": {"300 K": [-496, -300, -124, -21], "600 K": [-587, -389, -198, -50], "900 K": [-642, -444, -249, -79]}, "seebeck_coefficient_by_axis_microvolt_per_K": {"a": {"300 K": [-552, -355, -172, -62], "600 K": [-655, -458, -266, -116], "900 K": [-721, -523, -328, -157]}, "c": {"300 K": [-551, -354, -170, -60], "600 K": [-651, -454, -262, -109], "900 K": [-711, -513, -318, -142]}}, "conductivity_over_relaxation_time_1e18_per_ohm_m_s": {"300 K": [0.018, 0.18, 1.7, 15], "600 K": [0.016, 0.16, 1.6, 14], "900 K": [0.015, 0.15, 1.4, 13]}, "conductivity_over_relaxation_time_by_axis_1e18_per_ohm_m_s": {"a": {"300 K": [0.014, 0.14, 1.4, 12], "600 K": [0.013, 0.13, 1.3, 12], "900 K": [0.012, 0.12, 1.2, 11]}, "c": {"300 K": [0.025, 0.25, 2.4, 21], "600 K": [0.023, 0.23, 2.2, 20], "900 K": [0.02, 0.2, 2.0, 18]}}, "fermi_level_above_the_conduction_band_bottom_eV": {"300 K": [-0.1, -0.04, 0.04, 0.2], "600 K": [-0.26, -0.14, -0.01, 0.18], "900 K": [-0.45, -0.27, -0.08, 0.15]}, "conductivity_mass_in_electron_masses": {"300 K": [1.6, 1.6, 1.6, 1.9], "600 K": [1.7, 1.7, 1.8, 2.0], "900 K": [1.9, 1.9, 2.0, 2.2]}, "seebeck_mass_in_electron_masses": {"300 K": [1.6, 1.6, 1.6, 2.1], "600 K": [1.7, 1.7, 1.8, 2.1], "900 K": [1.9, 1.9, 1.9, 2.0]}, "highest_power_factor_over_relaxation_time_1e10_W_per_m_K2_s": {"300 K": 5.5, "600 K": 18, "900 K": 29}, "doping_at_that_power_factor_per_cm3": {"300 K": 1e+21, "600 K": 1e+21, "900 K": 1e+21}, "seebeck_coefficient_at_that_power_factor_microvolt_per_K": {"300 K": -61, "600 K": -113, "900 K": -150}, "with_a_coefficient_of_at_least_100_microvolt_per_K": {"highest_power_factor_over_relaxation_time_1e10_W_per_m_K2_s": {"300 K": 5.2}, "doping_at_that_power_factor_per_cm3": {"300 K": 2e+20}, "seebeck_coefficient_at_that_power_factor_microvolt_per_K": {"300 K": -128}}, "gap_of_these_bands_eV": 3.7}, "structure": {"cell": {"a": 5.113, "c": 8.162}, "sites": [["Ag", "2a", 0, 0, 0], ["Zn", "2b", 0, 0, 0.5], ["V", "2c", 0, 0.5, 0.25], ["O", "8g", 0.1582, 0.2746, 0.3704]], "relaxed_in": "r²SCAN", "starting_structure": "a calculated one from the Alexandria database"}, "ground_state": {"method": "r²SCAN", "program": "dft", "energy_above_hull_meV_per_atom": 19, "magnetic_order": "none"}, "notes_on_the_results": {"notes": ["The bands are r²SCAN's, corrected by a fit to HSE06's own levels at 52 k-points. Near the edges the fit misses a point that is left out of it by about 2 meV, on average.", "The bands have a gap of 3.70 eV, against a gap of 2.42 eV in r²SCAN with spin–orbit coupling.", "Within 0.3 eV of their bottom, the conduction bands have minima at the zone-boundary point k = (0, 0, 1) (one valley) and at Γ (one valley, 0.17 eV higher). Here k is in the reciprocal axes of the conventional cell. Valleys with a barrier of under 15 meV between them count as one.", "The highest power factor is sought among the dopings of 10¹⁷ to 10²¹ per cm³ that give the coefficient the carriers' own sign, and leave the Fermi level within 0.5 eV of the gap. At 300, 600 and 900 K it is still rising at one of those limits. At 300 K its coefficient is under 100 μV/K in size, so the carriers' own conduction of heat would leave a poor thermoelectric."]}, "run_times": {"this_property": ["r²SCAN+SOC single point with band energies, 3 runs (7 atoms, 5×5×5 k-mesh): from 13 s (bands at 61 k-points) to 23 s (bands at 140 k-points) on 16 vCPUs (Intel Xeon), summing to 53 s.", "r²SCAN+SOC single point with band energies (7 atoms, 5×5×5 k-mesh, bands at 14 k-points): 21 s on 4 vCPUs (Intel Xeon).", "Gaussian-process model of a hybrid's correction to the bands, 3 runs: 1 to 2 s each on 4 vCPUs (Intel Xeon), summing to 5 s.", "HSE06+SOC single point with band energies, 2 runs (7 atoms, 4×4×4 k-mesh, light settings): 40 s (bands at 17 k-points) and 88 s (bands at 21 k-points) on 16 vCPUs.", "BoltzTraP2, band interpolation and Boltzmann transport (7 atoms, 14 bands, 238 irreducible k-points): 9 s on 4 vCPUs (Intel Xeon).", "BoltzTraP2, band interpolation and search for valleys (7 atoms, 14 bands, 238 irreducible k-points): 3 s on 4 vCPUs (Intel Xeon).", "Together these used 51 vCPU-minutes."]}}